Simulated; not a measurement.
{"formula": "Ba2ScInO6", "space_group": "Fm-3m", "property": "band gap", "method": {"name": "HSE06, without phonons or spin–orbit coupling", "program": "dft", "known_error": "In our tests HSE06 and r²SCAN disagreed on which magnets are half-metals, as on Co₂MnSi and Co₂FeSi, and we have no test of one spin's gap against measurement."}, "notes": ["HSE06 exaggerates a metal's splitting of the spins, and can make a half-metal of one that really has no such gap, or no moments.", "The calculation keeps the crystal's symmetry, so it could miss a gap that needs orbitals or charges to order, or atoms to pair.", "The remaining notes are on the crystal's structure and ground state.", "r²SCAN can give a metal moments that are too large, or that the real one lacks, and can choose the wrong order."], "caution": "The crystal's structure or ground state is in some doubt; see the notes after the results.", "values": {"band_gap_eV": 0.0, "gap_of_one_spin_eV": 6.82, "sizes_of_the_largest_moments_within_atomic_spheres_μB": {"O": 0.35}}, "structure": {"cell": {"a": 8.411}, "sites": [["Ba", "8c", 0.25, 0.25, 0.25], ["Sc", "4a", 0, 0, 0], ["In", "4b", 0.5, 0.5, 0.5], ["O", "24e", 0.2466, 0, 0]], "relaxed_in": "r²SCAN", "starting_structure": "a calculated one from the Alexandria database"}, "ground_state": {"method": "r²SCAN", "program": "dft", "energy_above_hull_meV_per_atom": 118, "band_gap_eV": 0.0, "magnetic_order": "ferromagnetic"}, "notes_on_the_results": {"notes": ["It is a half-metal in HSE06: the majority spin has a gap of 6.82 eV, with the Fermi level about 0.7 eV above the gap's lower edge.", "In r²SCAN it is a half-metal too.", "The remaining notes are on the crystal's structure and ground state.", "The crystal's carriers and moments are those of holes in its anions' p bands. A functional without exact exchange spreads such holes too far, and so can a hybrid on the same symmetric structure. A real crystal would probably trap them, on single anions or in bonds between two, and not be a magnetic metal."]}, "run_times": {"this_property": ["HSE06 single point with band energies (10 atoms, 5×5×5 k-mesh, bands at 9 k-points, spin-polarised): 40 s on 16 vCPUs (AMD EPYC)."]}}